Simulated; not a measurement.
{"formula": "Ag2TiO3", "space_group": "C2/c", "property": "orbital make-up of the electronic states", "method": {"name": "r²SCAN, with Löwdin's projections of the states", "program": "our DFT code", "known_error": "In our tests on 61 crystals, our DFT code and VASP agreed within 0.05 eV on a centre and 1 point on a share nine times in ten, but another choice of orbitals often changes a share by 10 to 60% of itself, and typically moves a centre by 0.1 eV, or by 0.3 for an early metal's d and 0.7 for a metal's p."}, "notes": ["Our DFT code projects the states on free atoms' orbitals, made orthogonal by Löwdin's method, and our own script averages over energy, so counts and shares are approximate.", "A shell's centre is the mean energy of the middle 80% of its filled states, over all its element's atoms, and its marks are the means around their 10% and 90% points. Its count includes its share of the bonds, so a formally empty shell has one too.", "What a shell has below the lowest energy that is counted, as in the 2s bands of N, O and F, is left out, so its count can be short.", "Energies are from the valence-band top, and states are counted down to −12 eV. A shell may have gaps between its marks, so its centre is a mean and needn't be a level. Weight in a distant band can pull a mark far out, and the centre too.", "The shares of the highest filled and the lowest empty state are means over any states that are degenerate with them. Those within 0.3 eV can differ, since a flatter band nearby can outweigh that state.", "The remaining notes are on the crystal's structure and ground state.", "r²SCAN puts Cu's and Ag's filled d levels too high, so such a compound's gap is typically 0.8 to 1.5 eV too narrow, and can close."], "caution": "Some of these results are doubtful; see the notes after them.", "values": {"filled_shells": {"Ag 4d": {"electrons_per_atom": 9.8, "centre_eV": -2.54, "lower_mark_eV": -4.4, "upper_mark_eV": -0.9}, "Ti 3d": {"electrons_per_atom": 2.0, "centre_eV": -3.73, "lower_mark_eV": -5.3, "upper_mark_eV": -1.0}, "O 2p": {"electrons_per_atom": 5.0, "centre_eV": -3.15, "lower_mark_eV": -5.2, "upper_mark_eV": -0.7}}, "shares_within_0.3_eV_of_the_valence_band_top_percent": {"Ag 4d": 49, "O 2p": 41, "Ti 3d": 3, "the rest": 7}, "shares_within_0.3_eV_of_the_conduction_band_bottom_percent": {"Ti 3d": 19, "O 2p": 14, "Ag 4d": 11, "the rest": 55}, "shares_of_the_highest_filled_state_percent": {"Ag 4d": 51, "O 2p": 40, "Ti 3d": 2, "the rest": 7}, "shares_of_the_lowest_empty_state_percent": {"Ti 3d": 18, "Ag 4d": 15, "O 2p": 14, "the rest": 53}}, "structure": {"cell": {"a": 17.148, "b": 7.708, "c": 5.001, "beta": 104.95}, "sites": [["Ag", "8f", 0.0945, 0.0939, 0.0846], ["Ag", "8f", 0.2498, 0.3721, 0.2346], ["Ti", "8f", 0.0767, 0.3785, 0.6191], ["O", "4e", 0, 0.4265, 0.25], ["O", "4e", 0, 0.7653, 0.25], ["O", "8f", 0.134, 0.1945, 0.5372], ["O", "8f", 0.1352, 0.4314, 0.9892]], "relaxed_in": "r²SCAN", "starting_structure": "a measured one from the Crystallography Open Database"}, "ground_state": {"method": "r²SCAN", "program": "our DFT code", "energy_above_hull_meV_per_atom": 9, "magnetic_order": "none"}, "notes_on_the_results": {"notes": ["The rest of the states lies in shells that aren't named, such as most elements' outer s, or in no orbital, as between the atoms. At the conduction-band bottom it is so large that the named shells are a poor description. Most metals' empty p shells aren't projected on, so their neighbours' counts and shares take in part of that weight."]}, "run_times": {"this_property": ["Our DFT code, r²SCAN single point with density of states (24 atoms, 80 k-points, 768-point k-mesh for the density of states): 63 s on 16 vCPUs (AMD EPYC)."]}}